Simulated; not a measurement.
{"formula": "YNi3Zn2", "space_group": "Cmmm", "property": "optical response and colour of a metal", "method": {"name": "r²SCAN", "program": "dft", "known_error": "In our tests on 21 metals, its reflectance near 633 nm missed the measured one by 4 percentage points in the median, but by 19 to 28 in copper, TiN and AuAl₂, and in an earlier test by 38 in VN."}, "notes": ["The spectrum is that of independent particles, without local fields or spin–orbit coupling. The free electrons' damping isn't calculated, but taken as 0.1 eV. The transitions between bands are smeared by 0.1 eV, and their lifetimes, which would smooth peaks and dips, are left out.", "A reflectance is a flat surface's at normal incidence, and the colour is that of its mirror reflection in daylight. They and ε are means over polarisations. The film is free-standing and has that mean ε, and the sunlight is AM1.5G. The sphere is far smaller than the wavelength, and a value for a range is a mean over photon energy.", "The lowest plasmon is taken as the first energy at which ε₁ rises through zero with an ε₂ under 2, or under 5 if that zero is sharp. The strongest peak of energy loss can lie far higher. Over 8 eV ε₁ often grazes zero, so the plasmon can be many eV wide, and another zero could have counted. Its energy hasn't been tested against measurement."], "values": {"unscreened_plasma_energy_of_free_electrons_eV": 4.45, "least_unscreened_plasma_energy_over_polarisations_eV": 3.85, "polarisation_of_plasmon_and_onset": "along c", "lowest_plasmon_eV": 13.33, "interband_onset_eV": null, "reflectance_percent": {"450 nm": 55, "550 nm": 61, "633 nm": 61, "650 nm": 61}, "permittivity_at_633_nm": {"ε1": -6.9, "ε2": 18}, "interband_ε2": {"0.5 eV": 92, "0.75 eV": 58, "1 eV": 34, "1.25 eV": 25, "1.5 eV": 23, "2 eV": 18, "3 eV": 9.4, "5 eV": 5.2}, "plasmonic_quality_−ε1/ε2_at_633_nm": 0.37, "colour_CIELAB": {"L*": 82, "a*": -2, "b*": 5, "C*": 5}, "sunlight_absorbed_by_an_opaque_piece_percent": 35, "daylight_through_a_10_nm_film_percent": 27, "width_of_hyperbolic_range_eV": 0.0, "absorption_of_a_small_sphere_in_water_um2_per_um3": {"400 to 700 nm": 20, "700 to 1350 nm": 5.0}, "mean_interband_ε2_from_800_to_2500_nm": 42}, "structure": {"cell": {"a": 5.046, "b": 8.482, "c": 4.019}, "sites": [["Y", "2a", 0, 0, 0], ["Ni", "2c", 0.5, 0, 0.5], ["Ni", "4i", 0, 0.3386, 0], ["Zn", "4f", 0.25, 0.25, 0.5]], "relaxed_in": "r²SCAN", "starting_structure": "a guess, made by putting other elements into another crystal's structure, and relaxing or resizing it with learned potentials"}, "ground_state": {"method": "r²SCAN", "program": "dft", "energy_above_hull_meV_per_atom": 0, "magnetic_order": "none"}, "notes_on_the_results": {"notes": ["The free electrons' plasma energy is 4.45 eV (3.9 along a, 4.1 along b and 5.3 along c). The plasmon is given for light polarised along c, where the crystal conducts best. That polarisation's ε₁ first rises through zero at 6.06 eV, but with an ε₂ of 3.1 that is too damped to count as a plasmon. With such a loss a zero counts only if its width is under a fifth of its energy, and this one's width is 4.64 eV. The lowest zero that is sharp, or has little loss, is the plasmon at 13.33 eV.", "For light polarised along c, the ε₂ of the transitions between bands is already over 1 at 0.3 eV, the lowest energy that is looked at, so no onset is given. A clear window, in which it stays under 1 just above the plasmon, is looked for only where the plasmon lies under 5 eV.", "At 633 nm, by axis, ε is −2.3 + 18i along a, −11 + 18i along b and −7.5 + 19i along c. Depending on the polarisation, it reflects 54% along a, 66% along b and 62% along c, a contrast of 12 points.", "The absorption of a small sphere of it in water has no strong, clear peak between 0.5 and 5 eV, but rises to 98 μm² per μm³ by 5 eV. The sphere's plasmon needs ε₁ near −3.5 and a small ε₂.", "From 6.06 eV to 7.84 eV, ε₁ is negative for one polarisation and positive for another, and that is the widest of several such stretches. But to count as hyperbolic it has to be larger in size than ε₂ in both, and no such range is 0.05 eV wide. Within that stretch it comes nearest at 6.78 eV, where ε is −1.3 + 4.0i along a, −0.10 + 3.8i along b and 1.1 + 3.4i along c."]}, "run_times": {"this_property": ["r²SCAN single point with independent-particle optics (6 atoms, 756 k-points, 48 empty bands, k·p interpolation between the k-points): 8.5 min on 4 vCPUs (AMD EPYC)."]}}